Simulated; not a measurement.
{"formula": "CaPdPtGe2", "space_group": "P4/nmm", "property": "optical response and colour of a metal", "method": {"name": "r²SCAN", "program": "dft", "known_error": "In our tests on 21 metals, its reflectance near 633 nm missed the measured one by 4 percentage points in the median, but by 19 to 28 in copper, TiN and AuAl₂, and in an earlier test by 38 in VN."}, "notes": ["The spectrum is that of independent particles, without local fields or spin–orbit coupling. The free electrons' damping isn't calculated, but taken as 0.1 eV. The transitions between bands are smeared by 0.1 eV, and their lifetimes, which would smooth peaks and dips, are left out.", "A reflectance is a flat surface's at normal incidence, and the colour is that of its mirror reflection in daylight. They and ε are means over polarisations. The film is free-standing and has that mean ε, and the sunlight is AM1.5G. The sphere is far smaller than the wavelength, and a value for a range is a mean over photon energy.", "The lowest plasmon is taken as the first energy at which ε₁ rises through zero with an ε₂ under 2, or under 5 if that zero is sharp. The strongest peak of energy loss can lie far higher. Over 8 eV ε₁ often grazes zero, so the plasmon can be many eV wide, and another zero could have counted. Its energy hasn't been tested against measurement."], "values": {"unscreened_plasma_energy_of_free_electrons_eV": 4.92, "least_unscreened_plasma_energy_over_polarisations_eV": 3.07, "polarisation_of_plasmon_and_onset": "across c", "lowest_plasmon_eV": 13.78, "interband_onset_eV": null, "reflectance_percent": {"450 nm": 48, "550 nm": 65, "633 nm": 70, "650 nm": 71}, "permittivity_at_633_nm": {"ε1": -13, "ε2": 13}, "interband_ε2": {"0.5 eV": 42, "0.75 eV": 62, "1 eV": 43, "1.25 eV": 30, "1.5 eV": 24, "2 eV": 12, "3 eV": 5.7, "5 eV": 6.1}, "plasmonic_quality_−ε1/ε2_at_633_nm": 0.99, "colour_CIELAB": {"L*": 84, "a*": -1, "b*": 15, "C*": 15}, "sunlight_absorbed_by_an_opaque_piece_percent": 33, "daylight_through_a_10_nm_film_percent": 39, "width_of_hyperbolic_range_eV": 0.0, "absorption_of_a_small_sphere_in_water_um2_per_um3": {"400 to 700 nm": 32, "700 to 1350 nm": 4.2}, "mean_interband_ε2_from_800_to_2500_nm": 41}, "structure": {"origin_choice": 2, "cell": {"a": 4.323, "c": 10.055}, "sites": [["Ca", "2c", 0.25, 0.25, 0.2529], ["Pd", "2a", 0.75, 0.25, 0], ["Pt", "2c", 0.25, 0.25, 0.6267], ["Ge", "2b", 0.75, 0.25, 0.5], ["Ge", "2c", 0.25, 0.25, 0.8718]], "relaxed_in": "r²SCAN", "starting_structure": "a guess, made by putting other elements into another crystal's structure, and relaxing or resizing it with learned potentials"}, "ground_state": {"method": "r²SCAN", "program": "dft", "energy_above_hull_meV_per_atom": 0, "magnetic_order": "none"}, "notes_on_the_results": {"notes": ["The free electrons' plasma energy is 4.92 eV (5.6 across c and 3.1 along c). The plasmon is given for light polarised across c, where the crystal conducts best. That polarisation's ε₁ first rises through zero at 3.29 eV, but with an ε₂ of 5.7 that is too damped to count as a plasmon. The lowest zero that is sharp, or has little loss, is the plasmon at 13.78 eV.", "Up to 8 eV, the mean ε₂ of the transitions between bands has local peaks of 63 at 0.8 eV and 7.0 at 6.1 eV. For light polarised across c, the ε₂ of the transitions between bands is already over 1 at 0.3 eV, the lowest energy that is looked at, so no onset is given. A clear window, in which it stays under 1 just above the plasmon, is looked for only where the plasmon lies under 5 eV.", "At 633 nm, depending on the polarisation, it reflects 68% across c and 74% along c, a contrast of 5 points by the unrounded values.", "Between 0.5 and 5 eV, a small sphere of it in water absorbs with its most prominent peak at 3.12 eV, where its cross-section for each volume is 58 μm² per μm³ and ε is −2.3 + 3.6i for the polarisation that absorbs most. The sphere's plasmon needs ε₁ near −3.5 and a small ε₂.", "From 5.53 eV to 6.43 eV, ε₁ is negative for one polarisation and positive for another, and that is the widest of several such stretches. But to count as hyperbolic it has to be larger in size than ε₂ in both, and no such range is 0.05 eV wide. Within that stretch it comes nearest at 5.80 eV, where ε is 2.4 + 6.1i across c and −1.5 + 6.2i along c."]}, "run_times": {"this_property": ["r²SCAN single point with independent-particle optics (10 atoms, 294 k-points, 147-point k-mesh for the optics, 163 bands, k·p interpolation between the k-points): 89 s on 4 vCPUs (AMD EPYC)."]}}